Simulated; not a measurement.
{"formula": "Y6Ru2Ga", "space_group": "Immm", "property": "plasma frequency and Fermi velocity", "method": {"name": "r²SCAN", "program": "The DFT code and BoltzTraP2 26.3.1", "known_error": "In our tests on 28 metals, its plasma frequencies missed the measured ones by 13% in the median and were mostly too high, most of all in the magnets Fe and FeSn, at 1.7 and 2.6 times the measured."}, "notes": ["BoltzTraP2 interpolated the bands from 591 irreducible k-points. The sums over the Fermi surface are at 300 K, without spin–orbit coupling. The plasma frequency is Drude's, unscreened. All electrons are taken to have one mean free path λ, which isn't calculated. Correlations that make electrons heavier are left out."], "values": {"plasma_frequency_eV": 1.53, "rms_fermi_velocity_1e5_m_per_s": 1.59, "resistivity_times_mean_free_path_1e-16_ohm_m2": 37.1, "lowest_plasma_frequency_eV": 1.46, "highest_plasma_frequency_eV": 1.6, "resistivity_times_mean_free_path_along_best_axis_1e-16_ohm_m2": 33.8, "resistivity_times_mean_free_path_along_worst_axis_1e-16_ohm_m2": 40.3}, "structure": {"cell": {"a": 9.335, "b": 9.531, "c": 10.251}, "sites": [["Y", "8l", 0, 0.3044, 0.2425], ["Y", "8m", 0.1858, 0, 0.1703], ["Y", "8n", 0.2784, 0.3211, 0], ["Ru", "4g", 0, 0.1762, 0], ["Ru", "4i", 0, 0, 0.3758], ["Ga", "2b", 0, 0.5, 0.5], ["Ga", "2d", 0.5, 0, 0.5]], "relaxed_in": "r²SCAN", "starting_structure": "a calculated one from the Alexandria database"}, "ground_state": {"method": "r²SCAN", "program": "dft", "energy_above_hull_meV_per_atom": 35, "magnetic_order": "none"}, "notes_on_the_results": {"notes": ["The plasma frequency is 1.60 eV along a, 1.52 along c and 1.46 along b, with a root mean square of 1.53. On their own k-mesh, these sums have 0.90 states per eV and atom at the Fermi level.", "The resistivity times λ is 33.8 × 10⁻¹⁶ Ω m² along a, 37.7 along c and 40.3 along b, with a harmonic mean of 37.1."]}, "run_times": {"this_property": ["r²SCAN single point with band energies, 7 runs (18 atoms, 96 k-points): from 20 s (bands at 38 k-points) to 1.7 min (bands at 320 k-points) on 16 vCPUs (Intel Xeon), summing to 7.9 min.", "BoltzTraP2, band interpolation and Boltzmann transport, 4 runs (18 atoms, 9 bands): from 3 s (38 irreducible k-points) to 4 s (591 irreducible k-points) on 4 vCPUs (Intel Xeon), summing to 13 s.", "Together these used 2.1 vCPU-hours."]}}